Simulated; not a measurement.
{"formula": "MnRe2O8", "space_group": "C2/m", "property": "magnetic ground state among collinear orders", "method": {"name": "r²SCAN+U+rVV10 (U = 1.7 eV on Mn)", "program": "dft", "known_error": "On oxides and halides with a U in our tests, it told rightly whether a magnet has a net moment or is an antiferromagnet in 158 of 184, missed measured ordered moments by 0.3 μB on average, and gave an order to 10 of 11 that really have none. Its competing phases and elements may have used one too. Put on one zero, their energies agreed within 0.13 meV per atom in nine of ten, but about one magnetic run in fifty ended in another state."}, "notes": ["The moments are spins alone, and a site's is that within a sphere whose radius is about 0.4 of its atom's shortest bond.", "The values with spin–orbit coupling rest on a further run, with no atom moved and the spins started along c. All the others leave it out.", "In our tests on oxides, the gap in r²SCAN with a U missed measured ones by 0.5 eV on average, and was about as often too wide as too narrow."], "caution": "Some of these results are doubtful; see the notes after them.", "structure": {"cell": {"a": 9.954, "b": 5.946, "c": 5.4, "beta": 92.5}, "sites": [["Mn", "2a", 0, 0, 0], ["Re", "4i", 0.3304, 0, 0.3092], ["O", "4i", 0.1561, 0, 0.2853], ["O", "4i", 0.3743, 0, 0.6193], ["O", "8j", 0.1123, 0.2569, 0.8289]], "relaxed_in": "r²SCAN+U+rVV10 (U = 1.7 eV on Mn)", "starting_structure": "a calculated one from the Materials Project"}, "values": {"magnetic_order": "antiferromagnetic", "kind_of_order_is_decided_in_this_method": true, "net_moment_μB_per_formula_unit": 0.0, "site_moments_μB": {"Mn": [4.2, -4.2]}, "with_spin_orbit": {"sizes_of_spin_moments_μB": {"Mn": 4.19}}, "without_it_on_the_same_k_points": {"sizes_of_spin_moments_μB": {"Mn": 4.2}}, "list_of_orders_from_another_structure_or_filling": [{"order": "spins opposed in none of the Mn–Mn pairs at 5.40 Å and 2/3 at 5.85 Å", "energy_meV_per_magnetic_atom": -4.4}, {"order": "the ground state's order (spins opposed in all of the Mn–Mn pairs at 5.40 Å and 2/3 at 5.85 Å)", "energy_meV_per_magnetic_atom": -4.4}, {"order": "spins opposed in all of the Mn–Mn pairs at 5.40 Å and none at 5.85 Å", "energy_meV_per_magnetic_atom": 0.0}, {"order": "parallel spins", "energy_meV_per_magnetic_atom": 0}]}, "ground_state": {"method": "r²SCAN+U+rVV10", "program": "dft", "energy_above_hull_meV_per_atom": 0}, "notes_on_the_results": {"notes": ["By their coarse meshes of k-points, the list's energies can be several meV off.", "The runs in the list of orders had another structure, spin state or filling of the orbitals than the ground state, so their energies don't measure the coupling of its spins.", "The crystal's relaxation began in space group P-3 with 11 atoms in the primitive cell, and didn't keep that symmetry.", "An estimate puts this formula's other structure higher. It rests on a stored DFT result in the DFT code's r²SCAN+U+rVV10.", "Spins are opposed in all of the Mn–Mn pairs at 5.40 Å and in all at 5.80 Å.", "This is the lowest state found from 12 collinear starts. The list's distances and energies, per Mn, are from rougher runs with fewer k-points, on one structure from earlier in the search, far from the final one. With the two compared states relaxed and with the full k-points, this state lies 4.4 meV per Mn below parallel spins.", "Parallel spins gain 67 meV per Mn by a distortion that changes the crystal's symmetry, to which an opposed order led, and the comparison allows for that."]}}